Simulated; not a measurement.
{"formula": "Cu2MnSn", "space_group": "Fm-3m", "property": "relaxed structure and formation energy", "method": {"name": "r²SCAN", "program": "dft", "known_error": "On magnetic metals in our tests, it missed measured formation enthalpies by 0.08 eV per atom and volumes by 2% on average."}, "notes": ["A learned potential took the relaxation's first steps, and DFT finished it. No distortion of lower symmetry was looked for, except any that an order of spins or orbitals brings, so the crystal may be unstable against one.", "The values with spin–orbit coupling rest on a further run, with no atom moved and the spins started along c. All the others leave it out.", "The hull is built from a list of measured and predicted phases of these elements, in the same method. Most of those were relaxed by a learned potential and then loosely by DFT, which in a few left the potential's cell as it was.", "In our tests the cohesive energies of 22 transition metals missed by 0.4 eV per atom on average, and a compound carries its elements' errors in proportion.", "The states at the Fermi level are averaged over about 0.1 eV.", "Our list of phases has no other structure of this formula, so none was compared.", "r²SCAN puts grey tin, the reference for Sn, about 0.1 eV per atom too far below white tin, the metal (against the real difference in Mehl et al., arXiv:2010.07168). So a metal's formation energy can be about 0.1 eV too high for each Sn atom, as our fit to measured intermetallics also finds, with a wide scatter. That changes its energy above the hull only where elemental Sn is a competing phase.", "r²SCAN can give a metal moments that are too large, or that the real one lacks, and can choose the wrong order."], "values": {"formation_energy_eV_per_atom": 0.005, "energy_above_hull_meV_per_atom": 71, "cohesive_energy_eV_per_atom": 3.56, "band_gap_eV": 0.0, "states_at_fermi_level_per_eV_per_atom": 0.25, "unenhanced_sommerfeld_coefficient_mJ_per_K2_per_mol_of_atoms": 0.6, "density_g_per_cm3": 8.38, "volume_Å3_per_atom": 14.9, "magnetic_order": "ferromagnetic", "kind_of_order_is_decided_in_this_method": true, "net_moment_μB_per_formula_unit": 4.14, "formation_energy_with_spin_orbit_eV_per_atom": 0.007, "band_gap_with_spin_orbit_eV": 0.0, "states_at_fermi_level_with_spin_orbit_per_eV_per_atom": 0.26, "dimensions_of_bonding": 3, "is_polar": false, "nearest_neighbours_Å": {"Cu–Mn": 2.68, "Cu–Sn": 2.68}, "neighbours": {"Cu": "4 Sn at 2.68 Å, 4 Mn at 2.68 Å and 6 Cu at 3.10 Å", "Mn": "8 Cu at 2.68 Å and 6 Sn at 3.10 Å", "Sn": "8 Cu at 2.68 Å and 6 Mn at 3.10 Å"}, "lowest_mixture_of_other_formulas": [{"formula": "MnCuSn", "space_group": "F-43m", "share_of_atoms": 0.75, "formation_energy_eV_per_atom": -0.088, "structure_is_from": "our own calculations"}, {"formula": "Cu", "share_of_atoms": 0.25}], "energy_above_that_mixture_meV_per_atom": 71}, "measured": ["Measured at an unlisted temperature: a = 6.176 Å (Meyers et al., Journal of Applied Crystallography 6, 39, 1973; COD 2300521). The relaxed volume is 1.2% larger.", "The measured net moment is 4.11 μB per formula unit (quoted by Kurtulus et al., arXiv:cond-mat/0406588, 2004).", "The measured hyperfine field of its Sn atoms is 19.6 T, at 10 K, by Mössbauer spectroscopy (Brooks and Williams, Journal of Physics F: Metal Physics, 1974).", "A measured moment includes the orbital part, which a calculation without spin–orbit coupling leaves out.", "Measured: saturation moment per atom 1.028 μB (saturation magnetisation).", "Measured: saturation moment per atom 1.02 μB.", "Measured: saturation moment per atom 1.03 μB (L2_1).", "Measured: volume 14.72 Å³/atom (diffraction)."], "structure": {"cell": {"a": 6.2}, "sites": [["Cu", "8c", 0.25, 0.25, 0.25], ["Mn", "4a", 0, 0, 0], ["Sn", "4b", 0.5, 0.5, 0.5]], "relaxed_in": "r²SCAN", "before_relaxation": {"source": "a measured one from the Crystallography Open Database", "space_group": "Fm-3m", "cell": {"a": 6.176}, "sites": [["Cu", "8c", 0.25, 0.25, 0.25], ["Mn", "4a", 0, 0, 0], ["Sn", "4b", 0.5, 0.5, 0.5]]}}, "notes_on_the_results": {"notes": ["The formation energy is relative to fcc Cu, antiferromagnetic δ-Mn (lower in r²SCAN than its usual form) and grey Sn.", "The relaxed crystal is itself among the listed phases, one from the Materials Project, and the Materials Project or the COD lists a sample in its space group."]}, "run_times": {"relaxation_and_ground_state": ["r²SCAN single point, 9 runs (spin-polarised): from 5 s (4 atoms, 1,024 k-points, light settings) to 2.3 min (16 atoms, 392 k-points) on 4 vCPUs, summing to 6.8 min.", "r²SCAN single point (16 atoms, 256 k-points, spin-polarised, light settings): 23 s on 16 vCPUs (AMD EPYC).", "r²SCAN relaxation, 2 runs (spin-polarised): 24 s (4 atoms, 9×9×9 k-mesh, 4 steps) and 7.4 min (16 atoms, 144 k-points, 9 steps) on 4 vCPUs (Intel Xeon 6975P-C).", "r²SCAN relaxation, 2 runs (spin-polarised, 4 steps): 16 s (4 atoms, 15×15×15 k-mesh) and 74 s (16 atoms, 200 k-points) on 16 vCPUs (AMD EPYC).", "r²SCAN relaxation (16 atoms, 196 k-points, spin-polarised, 6 steps): 16 s on one H100 GPU.", "r²SCAN single point with band energies (4 atoms, 15×15×15 k-mesh, bands at 132 k-points, spin-polarised): 22 s on 4 vCPUs (AMD EPYC).", "r²SCAN single point with density of states (4 atoms, 13×13×13 k-mesh, spin-polarised): 24 s on 16 vCPUs (Intel Xeon).", "r²SCAN+SOC single point with density of states (4 atoms, 13×13×13 k-mesh): 86 s on 4 vCPUs (AMD EPYC 9R45).", "Together these used 1.7 vCPU-hours and 16 s of an H100."]}}